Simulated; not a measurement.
{"step": "WOI3* → WOI2* + I*", "face": "tetragonal WSi₂(112)", "about": "Part of a network of reactions for the thermal atomic layer deposition of WSi2 on itself. The slab was cut from the crystal at rev-vdW-DF2's lattice (a = 3.226, c = 7.858 Å), and is 8.4 Å thick, with its lowest 57% of atoms held and Si outermost. In rev-vdW-DF2 it had the lowest surface energy of 19 endings of 9 low-index faces that aren't polar, each in its smallest cell, at chemical potentials midway between those of the film's equilibria with its two neighbouring solids. In rev-vdW-DF2's tests of this slab with Cl, CO and an adatom, a finer k-mesh than the energies' moved an energy of adsorption by up to 0.005 eV (0.3%), a wider cell (where the site was the same) by 0.04 eV (2.4%), and more held layers by 0.09 eV (5.5%), where the percentages are of those energies' mean size. Its outer atoms shift off their symmetric places, in patterns that lie within 0.02 eV a cell of one another. The film is taken to be this form of the crystal, though it may grow in another, or be amorphous.", "method": "Plane-wave PAW DFT in our DFT code. rev-vdW-DF2 made the structures and vibrations, from starts that learned potentials proposed, and r²SCAN+rVV10, optB88-vdW and RPBE are single points on those structures. optB88-vdW is close kin to rev-vdW-DF2, so their agreement shows little, and RPBE has no dispersion, so it binds large fragments too weakly. A star marks what is adsorbed. Each fragment is alone in its cell on a clean face, where a film that grows is crowded and rough. Energies are electronic, with no zero-point energy unless they say so. The slab is W24Si60, with its lowest 48 atoms held, in a cell of 1.24 nm² by 25 Å, with a dipole correction. Its k-mesh is 2×2 shifted for structures and 3×3 for energies, which are extrapolated from a Gaussian smearing of 0.2 eV. Each energy had a search for lower electronic states. rev-vdW-DF2's also tested for a magnet, and the other methods have spin only where it found one. Wavenumbers are with the slab held still, so by the reduced mass the stretch of a bond to one of its atoms is too low, by up to about half where that atom is much the lighter. Reactants and products are each at their lowest found, and apart, from runs that aren't among those timed here. Atoms count as bonded within 1.22 times the sum of their covalent radii plus 0.1 Å, and hollows of different stacking aren't told apart.", "search": "The learned potential PET-MAD began 18 scans and 40 guesses with the bonds half made, and refined the lowest, which it also tried at 24 other places. Another learned potential climbed from 32 copies of the lowest tops. DFT tried 3 of the lowest paths, and a lower one may exist. Moves between sites and conformers are taken to be faster than the step. One calculator jumped between all these structures, which is the likely cause of any warning on its trajectory's energy.", "known_errors": ["Against 15 barriers of small molecules on Ru, Rh, Ir and NiAl, derived from measurements (three are those of functionals that match molecular beams, one of them RPBE), the mean absolute error was 0.41 eV (46% of the mean size) in rev-vdW-DF2, 0.50 (55%) in r²SCAN+rVV10, 0.35 (39%) in optB88-vdW and 0.16 (18%) in RPBE. On average rev-vdW-DF2 put the 7 from the gas 0.56 eV (77%) too low, the 5 splittings on the surface 0.29 eV (31%) too low and the 3 recombinations 0.28 eV (22%) too high. In rev-vdW-DF2, 29 differences between them of over 0.2 eV (0.87 on average) were 58% off, and 86% had the right sign. So rev-vdW-DF2 missed our pass mark (0.2 eV and 25%, with differences under 50% off and 85% right in sign). RPBE met it. Trends between faces are barely tested. No measured case had a halogen, a precursor or a large ligand, or was on Mo or a silicide.", "In all 26 whole reactions that were checked against tabulated enthalpies (of metal halides, carbonyls and RuO₄), all four methods put the way from the gaseous precursor to the film too far uphill, by a mean 1.6 to 1.9 eV a molecule (47% to 57% of the mean size). Their spread doesn't show this error, and how it's shared among the steps is unknown.", "A random 162 steps were searched again on PET-MAD alone, about three times as hard and from another seed. In rev-vdW-DF2 its top was over 0.1 eV lower (about 14% of a typical barrier) in 24, and that much higher in 11. Only 10 of the lower ones were converged saddles that lead to the products, and those were at most 0.5 eV lower.", "As a test of the program alone, VASP made r²SCAN+rVV10 single points on the same structures for 1099 steps of smaller fragments without spin. Its barriers differed from our DFT code's by a mean 0.004 eV (0.6% of their mean size), and by at most 0.03."], "outcome": "The top is a saddle that was converged on DFT's forces, with a negative curvature along its mode. DFT relaxations from its two sides gave the structures before and after it. Those could stop at 0.05 eV/Å, so either may be a shelf and no true minimum.", "top_above_the_reactants_eV": {"rev-vdW-DF2": 0.0, "r²SCAN+rVV10": -0.01, "optB88-vdW": -0.01, "RPBE": -0.02, "range": "0.02 eV, of values near zero (0.01 eV without RPBE)"}, "reaction_energy_eV": {"rev-vdW-DF2": -0.63, "r²SCAN+rVV10": -0.64, "optB88-vdW": -0.68, "RPBE": -0.88, "range": "0.25 eV, 35% of their mean size (0.05 eV without RPBE)", "signs": "agree"}, "rates": {"about": "By transition-state theory, at kT/h over the highest in free energy of the top and the two sides, with no tunnelling, diffusion or count of equivalent paths. Where two fragments meet, a constant is per site, and is to be multiplied by both coverages. The adsorbate's atoms vibrate harmonically on a rigid slab, with imaginary modes and those under 50 cm⁻¹ raised to that, which understates the entropy of what is loosely bound.", "°C": [200, 300, 400], "forward": {"rev-vdW-DF2_zero_point_change_to_the_top_eV": 0.0, "rev-vdW-DF2_prefactor_over_the_top_at_300_°C_per_s": "1.7e+12", "log10_rate_constant_per_s": {"rev-vdW-DF2": [12.2, 12.2, 12.3], "r²SCAN+rVV10": [12.4, 12.4, 12.3], "optB88-vdW": [12.4, 12.3, 12.3], "RPBE": [12.5, 12.4, 12.4], "range": [0.3, 0.2, 0.1], "range_without_RPBE": [0.2, 0.2, 0.0]}}, "backward": {"rev-vdW-DF2_zero_point_change_to_the_top_eV": 0.0, "rev-vdW-DF2_prefactor_over_the_top_at_300_°C_per_s": "2.0e+12", "log10_rate_constant_per_s": {"rev-vdW-DF2": [5.6, 6.8, 7.6], "r²SCAN+rVV10": [5.6, 6.8, 7.6], "optB88-vdW": [5.1, 6.4, 7.3], "RPBE": [3.1, 4.7, 5.9], "range": [2.5, 2.1, 1.7], "range_without_RPBE": [0.5, 0.4, 0.3]}}}, "in_rev-vdW-DF2": {"apart": {"WOI3*": "W to 5 Si and 2 W; I to 1 Si (×2); I to 2 Si; O to 1 Si and 1 W", "WOI2*": "W to 5 Si and 2 W; I to 1 Si (×2); O to 1 Si and 1 W", "I*": "I to 1 Si"}, "along_the_path": {"before": {"eV_against_the_top_on_the_structures_mesh": -0.01, "parting_W1–I4_Å": 3.03, "bonded": "W to 5 Si and 2 W; I to 1 Si (×2); I to 2 Si; O to 1 Si and 1 W"}, "top": {"eV_against_the_top_on_the_structures_mesh": 0.0, "parting_W1–I4_Å": 3.25, "bonded": "W to 5 Si and 2 W; I to 1 Si (×3); O to 1 Si and 1 W"}, "after": {"eV_against_the_top_on_the_structures_mesh": -0.51, "parting_W1–I4_Å": 4.63, "bonded": "W to 4 Si and 2 W; I to 1 Si (×2); O to 1 Si and 1 W"}}, "at_the_top": {"bonds_to_the_slab_Å": {"W1–Si(s)": [2.53, 2.53, 2.53, 2.62, 3.18], "W1–W(s)": [3.13, 3.2], "I2–Si(s)": [2.78], "I3–Si(s)": [3.12], "I4–Si(s)": [2.75], "O5–Si(s)": [1.67], "O5–W(s)": [2.22]}, "own_bonds_Å": {"W1–I2": 2.92, "W1–I3": 2.85, "W1–I4": 3.25, "W1–O5": 2.08}, "bader_charge_e": -1.68, "bader_charges_e": {"W1": 0.73, "I2": -0.31, "I3": -0.4, "I4": -0.32, "O5": -1.38}, "work_function_eV": {"clean": 4.63, "with_it": 5.07}, "d_band_centre_of_the_bonded_atoms_when_clean_eV": -0.31, "largest_move_of_a_slab_atom_Å": 0.73, "wavenumbers_cm-1": "19i 26 30 43 48 73 90 101 104 145 156 178 355 407 653", "structure_Å": "W1 0.00 0.00 0.73; I2 1.93 -1.45 2.37; I3 -1.78 -1.08 2.69; I4 0.97 2.54 2.51; O5 -1.49 1.45 0.75; Si(s) -0.08 -0.08 -1.79; W(s) 2.39 -0.82 -1.22; W(s) -0.80 2.36 -1.16; Si(s) -1.72 -1.63 -0.38; Si(s) 1.64 1.52 -0.45; Si(s) 0.71 -2.33 0.03; Si(s) -2.87 1.07 -0.11; Si(s) 0.99 3.87 0.10"}}, "doubts": ["Some of these results are doubtful; see the notes after them."], "notes_on_the_results": {"doubts": ["WOI3* moves distant atoms of the slab by up to 0.57 Å, so its energy may include a change of the face itself.", "WOI2* moves an atom of the slab by 0.93 Å, so it doesn't simply lie on the face as that was cut.", "The top moves distant atoms of the slab by up to 0.58 Å, so its energy may include a change of the face itself."]}, "run_times": ["a search for a fragment's poses with the learned potential PET-MAD (89 atoms): 737 s on 16 vCPUs (AMD EPYC).", "a search for a step's saddles with the learned potential PET-MAD (89 atoms): 1,345 s on 16 vCPUs (Intel Xeon).", "rev-vdW-DF2 search for a saddle and its ends in our DFT code, with the learned potential PET-MAD choosing the steps, 2 runs (89 atoms): 481 to 951 s each on 16 vCPUs (Intel Xeon).", "rev-vdW-DF2 relaxation of a slab in our DFT code (84 atoms): 26 s on 16 vCPUs (AMD EPYC).", "rev-vdW-DF2 single point on a slab in our DFT code, with a search for lower electronic states, 3 runs (84 to 89 atoms): 16 to 704 s each on 16 vCPUs (AMD EPYC, Intel Xeon).", "r²SCAN+rVV10 single point on a slab in our DFT code, with a search for lower electronic states, 2 runs (84 to 89 atoms): 82 to 123 s each on 16 vCPUs (AMD EPYC).", "optB88-vdW single point on a slab in our DFT code, with a search for lower electronic states, 2 runs (84 to 89 atoms): 29 to 118 s each on 16 vCPUs (AMD EPYC).", "RPBE single point on a slab in our DFT code, with a search for lower electronic states, 2 runs (84 to 89 atoms): 19 to 62 s each on 16 vCPUs (AMD EPYC, Intel Xeon).", "searches for saddles and their ends with a learned potential, and not DFT (89 atoms): 19 s on one shared H100.", "rev-vdW-DF2 force constants of an adsorbate by finite differences in our DFT code (89 atoms): 390 s on 16 vCPUs (AMD EPYC)."]}